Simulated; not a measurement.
{"formula": "Na2WO4", "space_group": "Fd-3m", "property": "relaxed structure and ground state", "method": {"name": "HSEsol", "program": "dft", "in_general": "The crystal is relaxed with density functional theory in a plane-wave PAW code, using HSEsol, a hybrid of PBEsol with a quarter of exact exchange at short range, with spin. DFT starts from a learned potential's guess (PET-MAD or PET-OMat) where that lies near the starting structure, and from the starting structure too where the guess goes far. A few collinear magnetic orders are tried wherever a moment survives, and the relaxation keeps the starting symmetry unless such an order lowers it. All this is at 0 K, for perfectly ordered crystals, without zero-point energy, spin–orbit coupling, a Hubbard U or long-range dispersion forces. Here r²SCAN relaxes each crystal first and searches its magnetic orders. HSEsol then relaxes it again on a coarser k-mesh, and its energy is corrected to the usual mesh by the change that r²SCAN shows between the two. In HSE06, where we tested it, that leaves an error of about 2 meV per atom in an insulator, and up to 20 in a metal. Where both functionals give a crystal no moments and a gap of over 0.15 eV, and r²SCAN shows that the coarser mesh displaces its structure, that is corrected in the same way.", "caveats": ["HSEsol keeps HSE06's screening length, which HSE06's authors chose partly by its agreement with 13 solids' measured band gaps, and this crystal may have been among them."]}, "values": {"volume_Å3_per_atom": 13.26, "density_g_per_cm3": 5.25, "formation_energy_eV_per_atom": -2.182, "band_gap_eV": 6.69, "least_direct_gap_eV": 6.69, "magnetic_order": "none"}, "structure": {"origin_choice": 2, "cell": {"a": 9.057}, "sites": [["Na", "16c", 0, 0, 0], ["W", "8b", 0.375, 0.375, 0.375], ["O", "32e", 0.2621, 0.2621, 0.2621]], "relaxed_in": "HSEsol", "starting_structure": "a measured one from the Crystallography Open Database", "before_relaxation": {"space_group": "Fd-3m", "origin_choice": 2, "cell": {"a": 9.13}, "sites": [["Na", "16c", 0, 0, 0], ["W", "8b", 0.375, 0.375, 0.375], ["O", "32e", 0.2622, 0.2622, 0.2622]]}}, "measured": ["Measured at 298 K: a = 9.130 Å (Fortes, Acta Crystallographica E, 2015; COD 2240656). The relaxed volume is 2.4% smaller. In the measured cell, the relaxed fractional coordinates put every atom within 0.01 Å of its measured place."], "notes_on_the_results": {"notes": ["Relaxed Na₂WO₄: space group Fd-3m, 14 atoms in the primitive cell, 13.26 Å³ per atom, 5.25 g/cm³", "Neighbours: Na has 6 O at 2.38 Å [NaO₆ octahedron, angles 85 to 95°]. W has 4 O at 1.77 Å [WO₄ tetrahedron]. O has 1 W at 1.77 Å and 3 Na at 2.38 Å. The shortest Na–Na distance is 3.20 Å, Na–W 3.75 Å and W–W 3.92 Å.", "Formation energy: −2.182 eV per atom, from bcc Na (space group Im-3m), bcc W (space group Im-3m) and O₂ molecules.", "Magnetism: no moments.", "r²SCAN had relaxed the crystal to 13.41 Å³ per atom.", "Band gap (HSEsol): 6.69 eV, direct, at Γ. On this structure r²SCAN's gap is 5.88 eV, and direct."]}, "run_times": {"this_calculation": ["r²SCAN single point, 4 runs (14 atoms): from 3 s (16 k-points) to 13 s (4×4×4 k-mesh, spin-polarised) on 4 vCPUs, summing to 26 s.", "r²SCAN relaxation (14 atoms, 4×4×4 k-mesh, 4 steps): 9 s on 4 vCPUs (AMD EPYC).", "HSEsol relaxation (14 atoms, 16 k-points, 4 steps): 17 s on 16 vCPUs (AMD EPYC).", "r²SCAN single point with band energies, 2 runs (14 atoms, 4×4×4 k-mesh): 3 s (bands at 8 k-points) and 12 s (bands at 33 k-points) on 4 vCPUs.", "HSEsol single point with band energies (14 atoms, 3×3×3 k-mesh, bands at 2 k-points): 29 s on 16 vCPUs (Intel Xeon).", "Together these used 16 vCPU-minutes."]}}